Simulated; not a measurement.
{"formula": "LaBiOSe2", "space_group": "P4/nmm", "property": "refractive index and optical absorption", "method": {"name": "r²SCAN+rVV10 by independent particles, moved to HSE06's gap, without excitons, local fields, phonons or spin–orbit coupling", "program": "dft", "known_error": "In our test on PbTe, whose gap spin–orbit coupling nearly closes, this method falsely made it a solar cell of 28% efficiency."}, "notes": ["The onsets share the error of HSE06's gap. In our tests on 56 compounds of Tl, Pb or Bi, HSE06 without spin–orbit coupling missed the measured gap by 0.5 eV on average, and was usually too wide.", "Coordinates of k are in the reciprocal axes of the conventional cell.", "The remaining notes are on the crystal's structure and ground state.", "The ground state's two gaps alone don't show whether spin–orbit coupling has inverted the bands.", "Without spin–orbit coupling, the gap in r²SCAN+rVV10 of a compound of Pb, Bi or Po can be far wider than the real one, as it is in PbTe and Bi₂Te₃.", "With spin–orbit coupling a gap in r²SCAN+rVV10 is usually too narrow, unless the bands are inverted, so it needn't be nearer the real one than the gap without."], "caution": "Some of these results are doubtful; see the notes after them.", "structure": {"origin_choice": 2, "cell": {"a": 4.122, "c": 14.644}, "sites": [["La", "2c", 0.25, 0.25, 0.0829], ["Bi", "2c", 0.25, 0.25, 0.6328], ["O", "2a", 0.75, 0.25, 0], ["Se", "2c", 0.25, 0.25, 0.3978], ["Se", "2c", 0.25, 0.25, 0.8121]], "relaxed_in": "r²SCAN+rVV10", "starting_structure": "a calculated one from the Materials Project"}, "values": {"refractive_index_at_long_wavelengths": 3.81, "electronic_permittivity": 14.5, "refractive_index_at_589_nm": 3.24, "refractive_index_at_589_nm_by_polarisation": {"across c": 3.38, "along c": 3.53}, "birefringence_at_long_wavelengths": 1.214, "birefringence_at_589_nm": 0.152, "abbe_number": null, "onset_of_direct_absorption_at_1_per_μm_eV": 1.02, "onset_above_band_gap_eV": 0.0, "onset_of_direct_absorption_at_10_per_μm_eV": 1.4, "direct_absorption_at_589_nm_per_μm": 53, "efficiency_of_an_ideal_solar_cell_0.5_μm_thick_by_direct_absorption_percent": 31.4}, "ground_state": {"method": "r²SCAN+rVV10", "program": "dft", "energy_above_hull_meV_per_atom": 0, "magnetic_order": "none"}, "notes_on_the_results": {"notes": ["Spin–orbit coupling takes much of HSE06's gap, so this spectrum, which lacks it, may be far from the real one.", "Every transition is moved up by 0.15 eV, which makes the least direct gap 1.02 eV, as in HSE06. That is also its band gap.", "The transition across r²SCAN+rVV10's least direct gap, at a point near k = (0.47, 0, 0.02), is allowed: its Kane energy 2|p|²/m is 2.0 eV, as a mean over polarisations (3.0 across c and 0.00 along c).", "Some polarisation reaches 1 per μm at 1.02 eV, and at 1.63 eV all of them do, a spread of 0.61 eV. By axis, it is first reached at 1.02 eV across c and 1.63 eV along c.", "Up to 8 eV, the mean ε₂, smoothed, has peaks of 22 at 1.9 eV and 11 at 4.3 eV.", "Light of 589 nm lies above the direct gap, so the index there is the real part of a complex one, which we haven't tested and which can change fast with the wavelength. The mean index doesn't rise from 656 nm to 486, where it is 4.69 and 2.53, so it has no Abbe number.", "Sunlight (AM1.5G) offers 47.1 mA/cm² above the band gap of 1.02 eV, of which a film 500 nm thick on a mirror, with no reflection at its front, absorbs 46.7. With only the radiative loss of a perfect absorber with that gap, a film's efficiency would be 31.4%.", "Local fields would lower the index and the absorption most for light polarised perpendicular to its layers. In our tests on four layered semiconductors, that index less the one within the layers was 0.2 to 0.6 too high, so a large birefringence may be half the real one, and a small one many times too small or of the wrong sign. If p, d or f levels of Bi form a band edge, spin–orbit coupling mixes them, which can shrink the spread between polarisations. r²SCAN+rVV10 misplaces the f levels of La, so the transitions from or to them are unreliable.", "Spin–orbit coupling, which is left out, narrows the least direct gap by 0.58 eV, and may move the onsets by as much. A solar cell's efficiency could be far from this one.", "Spin–orbit coupling may invert these bands, which would make this spectrum's edge false."]}, "run_times": {"this_property": ["HSE06 single point with band energies (10 atoms, 98 k-points, bands at 2 k-points): 2.3 min on 16 vCPUs (AMD EPYC).", "r²SCAN+rVV10 single point with independent-particle optics, 2 runs (10 atoms, 144 k-points): 31 s (1 k-point for the optics, 40 empty bands) and 3.0 min (70 empty bands) on 4 vCPUs.", "Together these used 50 vCPU-minutes."]}}